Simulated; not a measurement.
{"formula": "Sr2Ag2US6", "space_group": "C2/m", "property": "effective masses", "method": {"name": "r²SCAN+rVV10 without spin–orbit coupling or phonons, as the bare bands' conductivity masses, averaged over each edge's carriers at 300 K", "program": "The DFT code and BoltzTraP2 26.3.1"}, "notes": ["A carrier's mass is the harmonic mean over directions.", "The distance to the next band is the least at one k-point, among the states within 0.1 eV of the edge.", "A density-of-states mass gives the effective density of states at 300 K, and can lie under the conductivity mass where a band isn't parabolic.", "Values are capped at 50 mₑ. A heavier mass is only rough, and the interpolation's noise can make it far too light.", "In reality an actinide's 5f bands are much changed by spin–orbit coupling and by correlation, which are left out, so the figures for any edge that is made of them are only a rough guide.", "Coordinates of k are in the reciprocal axes of the conventional cell.", "The remaining notes are on the crystal's structure and ground state.", "r²SCAN+rVV10 puts Cu's and Ag's filled d levels too high, so such a compound's gap is typically 0.6 to 1.1 eV too narrow, and can close.", "With spin–orbit coupling a gap in r²SCAN+rVV10 is usually too narrow, so it needn't be nearer the real one than the gap without."], "caution": "Some of these results are doubtful; see the notes after them.", "structure": {"cell": {"a": 7.354, "b": 12.718, "c": 6.259, "beta": 103.42}, "sites": [["Ag", "4g", 0, 0.1205, 0], ["Sr", "4h", 0, 0.3317, 0.5], ["U", "2c", 0, 0, 0.5], ["S", "4i", 0.2505, 0, 0.2767], ["S", "8j", 0.1957, 0.1477, 0.7345]], "relaxed_in": "r²SCAN+rVV10", "starting_structure": "a calculated one from the Alexandria database"}, "values": {"electron_mass_mₑ": 41, "electron_masses_by_direction_mₑ": {"along c": 15, "normal to the bc plane": "over 50", "along b": "over 50"}, "electron_density_of_states_mass_mₑ": 22, "effective_density_of_conduction_states_at_300_K_per_cm3": 2.6e+21, "conduction_bottom_at": "zone-boundary point k = (0, 1, 0.5)", "distance_to_the_next_conduction_band_eV": 0.3, "hole_mass_mₑ": 0.81, "hole_masses_by_direction_mₑ": {"at 7° from c": 0.4, "along b": 1.5, "at 7° from the normal to the bc plane": 2.1}, "hole_density_of_states_mass_mₑ": 1.0, "effective_density_of_valence_states_at_300_K_per_cm3": 2.5e+19, "valence_top_at": "zone-boundary point k = (0, 1, 0.5)", "distance_to_the_next_valence_band_eV": 0.73}, "ground_state": {"method": "r²SCAN+rVV10", "program": "dft", "energy_above_hull_meV_per_atom": 58, "magnetic_order": "none"}, "notes_on_the_results": {"notes": ["Electrons, whose edge lies at the zone-boundary point k = (0, 1, 0.5): 14.9 mₑ along c, 220 normal to the bc plane and 530 along b, with a harmonic mean of 40.8. Their density-of-states mass, with all bands and valleys, is 22.0 mₑ. At the edge's own wavevector, the next band lies 0.41 eV higher. Among the states within 0.1 eV of the edge, that vertical distance falls to about 0.30 eV.", "With spin–orbit coupling the conduction bottom is at Γ, so the electrons' masses may differ from these.", "The gap of these bands, 0.47 eV, is well under HSE06's with spin–orbit coupling, 1.39, so their edges may be other states than the real ones, or have other shapes."], "on_the_method": {"known_error": "We have no test on bands as narrow as its electrons', whose masses depend strongly on the functional, and whose real carriers often hop as small polarons."}}, "run_times": {"this_property": ["r²SCAN+rVV10 single point with band energies, 6 runs (11 atoms, 80 k-points): from 6 s (bands at 257 k-points) to 34 s (bands at 320 k-points) on 16 vCPUs, summing to 93 s.", "r²SCAN+rVV10 single point with band energies (11 atoms, 80 k-points, bands at 1 k-point): 24 s on 4 vCPUs (Intel Xeon).", "BoltzTraP2, band interpolation and Boltzmann transport (11 atoms, 5 bands, 619 irreducible k-points): 21 s on 4 vCPUs (AMD EPYC).", "Together these used 28 vCPU-minutes."]}}